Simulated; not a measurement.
{"material": "amorphous Al₀.₆Sc₀.₄O₁.₂₉N₀.₁₄ on GaN", "family": "amorphous insulators on GaN and silicon carbide", "design": {"channel": "GaN", "host": "Al", "guest": "Sc", "share": 0.4, "nitrogen": 0.1}, "what": "one periodic stack of amorphous Al₀.₆Sc₀.₄O₁.₂₉N₀.₁₄ and GaN(0001), with two interfaces", "formula": "Al30Ga120Sc20H18N128O72", "method": "Quenched from the melt with the learned potential PET-MAD, and partly relaxed in r²SCAN with the channel's inner planes held. The barriers use this stack's line-up, HSE06 edges for the channel, and dielectric-dependent PBE0 edges for the vibrating glass. The channel is two mirrored halves, whose backs are capped with hydrogen and face each other across a gap.", "check_against_measurements": {"summary": "Barriers for holes were compared with 18 photoemission values from three groups, mostly of simple oxides on GaN. A change of insulator within one group's values was 0.63 eV off, against 1.03 eV for predicting no change, but among the metal oxides alone it was hardly better than predicting no change. Barriers for electrons failed the same check (1.6 eV off, no better than no change), and oxynitrides, the interface's own dipole and the other properties are unchecked.", "properties": {"barrier for holes": {"bar": "missed, with an error in a change of 0.63 eV, where 0.5 was allowed and predicting no change gives 1.03", "least_change_taken_as_resolved": "0.65 eV"}}, "failed": {"barrier for electrons": "an error in a change of 1.63 eV, against a bar of 0.50 and 1.60 for predicting no change"}}, "known_limit": "Against 12 measured cases on GaN and SiC, ten of this method's conduction edges were within about 0.8 eV, as often high as low. MgO's was about 3 eV too low, and that of an oxide of Al and Ti 1.5 eV too high. So a change in the barrier for electrons between insulators was no better than predicting none.", "caveats": ["By our own rule, a cell is partly crystallised if its cations' strongest Bragg peak is over half a perfect crystal's. Glassy ones have 0.15 to 0.4 of it, and some lie between.", "The hybrid's gaps of these glasses can miss those of real films by about 2 eV either way. Silica's is 9.9 eV against a measured 8.9 (Afanas'ev and Stesmans, 2000), and MgO's barriers on GaN are 2.3 eV for holes and 0.1 for electrons, against a measured 1.2 and 2.8 (Supardan and colleagues, 2019)."], "against_photoemission": "This very pair wasn't compared. In the check's Al₂O₃ on GaN, the insulator's conduction edge over the channel's valence edge is 0.13 eV above the median of 3 series of measurements (whose values span 0.8 eV), and the barrier for holes is within 0.1 eV of the median of 2 series of measurements (whose values span 0.8 eV). In the check's Al₀.₆₄Ti₀.₃₆O₁.₆₈ on GaN, the insulator's conduction edge over the channel's valence edge is 1.55 eV above one group's measured value, and the barrier for holes is 0.66 eV above one group's measured value. Nitrogen moves the valence edge, and this design may miss by another amount.", "quench_ps": 13.8, "partly_crystallised": false, "strongest_bragg_peak_of_the_cations": 0.286, "barriers_ev": {"electrons": 2.023, "holes": 0.747}, "r2scan_gap_at_one_k_point_ev": 1.762, "largest_force_left_ev_angstrom": 0.085, "structure_from_learned_potential": {"lattice_angstrom": [[9.567, 5.524, 0.0], [-9.567, 5.524, 0.0], [0.0, 0.0, 45.906]], "sites_fractional": [["Ga", 0.0003, 0.503, 0.6091], ["Ga", 0.1642, 0.8307, 0.6102], ["Ga", 0.9984, 0.9988, 0.6084], ["Ga", 0.1673, 0.3406, 0.6115], ["Ga", 0.3386, 0.6711, 0.6156], ["Ga", 0.3336, 0.1673, 0.6125], ["Ga", 0.5011, 0.5021, 0.6119], ["Ga", 0.669, 0.8345, 0.6081], ["Ga", 0.5019, 0.0031, 0.61], ["Ga", 0.6657, 0.3321, 0.6116], ["Ga", 0.8304, 0.6647, 0.6124], ["Ga", 0.8366, 0.1707, 0.6112], ["N", 0.1718, 0.668, 0.5975], ["N", 0.331, 0.9998, 0.5976], ["N", 0.1674, 0.171, 0.5985], ["N", 0.335, 0.5035, 0.5982], ["N", 0.5004, 0.8353, 0.5974], ["N", 0.4981, 0.3311, 0.5977], ["N", 0.6683, 0.6667, 0.5963], ["N", 0.8346, 0.0047, 0.5962], ["N", 0.6691, 0.1688, 0.597], ["N", 0.8309, 0.5002, 0.5971], ["N", 0.9976, 0.8302, 0.5967], ["N", 0.0014, 0.3364, 0.5966], ["Ga", 0.1685, 0.6669, 0.555], ["Ga", 0.3329, 0.0003, 0.5547], ["Ga", 0.1676, 0.1682, 0.555], ["Ga", 0.334, 0.5012, 0.5555], ["Ga", 0.4988, 0.8326, 0.5548], ["Ga", 0.4997, 0.333, 0.5551], ["Ga", 0.667, 0.6659, 0.5543], ["Ga", 0.8333, 0.0011, 0.5539], ["Ga", 0.6673, 0.1674, 0.5546], ["Ga", 0.8326, 0.5001, 0.5546], ["Ga", 0.9992, 0.8319, 0.5543], ["Ga", 0.0003, 0.3335, 0.5543], ["N", 0.0, 0.5, 0.5407], ["N", 0.1667, 0.8333, 0.5407], ["N", 0.0, 0.0, 0.5407], ["N", 0.1667, 0.3333, 0.5407], ["N", 0.3333, 0.6667, 0.5407], ["N", 0.3333, 0.1667, 0.5407], ["N", 0.5, 0.5, 0.5407], ["N", 0.6667, 0.8333, 0.5407], ["N", 0.5, 0.0, 0.5407], ["N", 0.6667, 0.3333, 0.5407], ["N", 0.8333, 0.6667, 0.5407], ["N", 0.8333, 0.1667, 0.5407], ["Ga", 0.0, 0.5, 0.498], ["Ga", 0.1667, 0.8333, 0.498], ["Ga", 0.0, 0.0, 0.498], ["Ga", 0.1667, 0.3333, 0.498], ["Ga", 0.3333, 0.6667, 0.498], ["Ga", 0.3333, 0.1667, 0.498], ["Ga", 0.5, 0.5, 0.498], ["Ga", 0.6667, 0.8333, 0.498], ["Ga", 0.5, 0.0, 0.498], ["Ga", 0.6667, 0.3333, 0.498], ["Ga", 0.8333, 0.6667, 0.498], ["Ga", 0.8333, 0.1667, 0.498], ["N", 0.1667, 0.6667, 0.4841], ["N", 0.3333, 1.0, 0.4841], ["N", 0.1667, 0.1667, 0.4841], ["N", 0.3333, 0.5, 0.4841], ["N", 0.5, 0.8333, 0.4841], ["N", 0.5, 0.3333, 0.4841], ["N", 0.6667, 0.6667, 0.4841], ["N", 0.8333, 1.0, 0.4841], ["N", 0.6667, 0.1667, 0.4841], ["N", 0.8333, 0.5, 0.4841], ["N", 0.0, 0.8333, 0.4841], ["N", 1.0, 0.3333, 0.4841], ["Ga", 0.1667, 0.6667, 0.4415], ["Ga", 0.3333, 1.0, 0.4415], ["Ga", 0.1667, 0.1667, 0.4415], ["Ga", 0.3333, 0.5, 0.4415], ["Ga", 0.5, 0.8333, 0.4415], ["Ga", 0.5, 0.3333, 0.4415], ["Ga", 0.6667, 0.6667, 0.4415], ["Ga", 0.8333, 1.0, 0.4415], ["Ga", 0.6667, 0.1667, 0.4415], ["Ga", 0.8333, 0.5, 0.4415], ["Ga", 0.0, 0.8333, 0.4415], ["Ga", 1.0, 0.3333, 0.4415], ["N", 0.0, 0.5, 0.4275], ["N", 0.1667, 0.8333, 0.4275], ["N", 0.0, 0.0, 0.4275], ["N", 0.1667, 0.3333, 0.4275], ["N", 0.3333, 0.6667, 0.4275], ["N", 0.3333, 0.1667, 0.4275], ["N", 0.5, 0.5, 0.4275], ["N", 0.6667, 0.8333, 0.4275], ["N", 0.5, 0.0, 0.4275], ["N", 0.6667, 0.3333, 0.4275], ["N", 0.8333, 0.6667, 0.4275], ["N", 0.8333, 0.1667, 0.4275], ["Ga", 0.0, 0.5, 0.3849], ["Ga", 0.1667, 0.8333, 0.3849], ["Ga", 0.0, 0.0, 0.3849], ["Ga", 0.1667, 0.3333, 0.3849], ["Ga", 0.3333, 0.6667, 0.3849], ["Ga", 0.3333, 0.1667, 0.3849], ["Ga", 0.5, 0.5, 0.3849], ["Ga", 0.6667, 0.8333, 0.3849], ["Ga", 0.5, 0.0, 0.3849], ["Ga", 0.6667, 0.3333, 0.3849], ["Ga", 0.8333, 0.6667, 0.3849], ["Ga", 0.8333, 0.1667, 0.3849], ["N", 0.1667, 0.6667, 0.371], ["N", 0.3333, 1.0, 0.371], ["N", 0.1667, 0.1667, 0.371], ["N", 0.3333, 0.5, 0.371], ["N", 0.5, 0.8333, 0.371], ["N", 0.5, 0.3333, 0.371], ["N", 0.6667, 0.6667, 0.371], ["N", 0.8333, 1.0, 0.371], ["N", 0.6667, 0.1667, 0.371], ["N", 0.8333, 0.5, 0.371], ["N", 0.0, 0.8333, 0.371], ["N", 1.0, 0.3333, 0.371], ["H", 0.3333, 1.0, 0.3487], ["H", 0.1667, 0.1667, 0.3487], ["H", 0.3333, 0.5, 0.3487], ["H", 0.5, 0.8333, 0.3487], ["H", 0.6667, 0.6667, 0.3487], ["H", 0.6667, 0.1667, 0.3487], ["H", 0.8333, 0.5, 0.3487], ["H", 0.0, 0.8333, 0.3487], ["H", 1.0, 0.3333, 0.3487], ["Ga", 0.9978, 0.4943, 0.0035], ["Ga", 0.1689, 0.8305, 0.9987], ["Ga", 0.0083, 0.0071, 0.0014], ["Ga", 0.1674, 0.3323, 0.9998], ["Ga", 0.3329, 0.6637, 0.999], ["Ga", 0.3353, 0.1669, 0.9997], ["Ga", 0.4985, 0.5028, 0.0028], ["Ga", 0.6753, 0.8525, 0.0005], ["Ga", 0.5038, 0.0046, 0.996], ["Ga", 0.6685, 0.3432, 0.9984], ["Ga", 0.8318, 0.6719, 0.0031], ["Ga", 0.8258, 0.1506, 0.0003], ["N", 0.1672, 0.666, 0.0137], ["N", 0.3355, 0.9978, 0.0122], ["N", 0.1734, 0.1701, 0.015], ["N", 0.3302, 0.5, 0.0151], ["N", 0.4992, 0.8364, 0.0118], ["N", 0.5008, 0.3335, 0.0138], ["N", 0.6651, 0.6761, 0.0146], ["N", 0.8437, 0.0003, 0.017], ["N", 0.6675, 0.1724, 0.0117], ["N", 0.8335, 0.504, 0.0149], ["N", 0.0069, 0.8366, 0.0134], ["N", 0.9947, 0.3224, 0.0137], ["Ga", 0.1675, 0.6676, 0.0566], ["Ga", 0.334, 0.9995, 0.0556], ["Ga", 0.1679, 0.1675, 0.0569], ["Ga", 0.3323, 0.4999, 0.057], ["Ga", 0.4996, 0.8338, 0.0557], ["Ga", 0.5002, 0.3326, 0.0565], ["Ga", 0.6663, 0.6686, 0.0571], ["Ga", 0.8347, 0.9998, 0.0582], ["Ga", 0.6664, 0.1675, 0.0555], ["Ga", 0.8326, 0.4998, 0.0572], ["Ga", 0.002, 0.8345, 0.0566], ["Ga", 0.9994, 0.3305, 0.0566], ["N", 0.0, 0.5, 0.0705], ["N", 0.1667, 0.8333, 0.0705], ["N", 0.0, 0.0, 0.0705], ["N", 0.1667, 0.3333, 0.0705], ["N", 0.3333, 0.6667, 0.0705], ["N", 0.3333, 0.1667, 0.0705], ["N", 0.5, 0.5, 0.0705], ["N", 0.6667, 0.8333, 0.0705], ["N", 0.5, 0.0, 0.0705], ["N", 0.6667, 0.3333, 0.0705], ["N", 0.8333, 0.6667, 0.0705], ["N", 0.8333, 0.1667, 0.0705], ["Ga", 0.0, 0.5, 0.1132], ["Ga", 0.1667, 0.8333, 0.1132], ["Ga", 0.0, 0.0, 0.1132], ["Ga", 0.1667, 0.3333, 0.1132], ["Ga", 0.3333, 0.6667, 0.1132], ["Ga", 0.3333, 0.1667, 0.1132], ["Ga", 0.5, 0.5, 0.1132], ["Ga", 0.6667, 0.8333, 0.1132], ["Ga", 0.5, 0.0, 0.1132], ["Ga", 0.6667, 0.3333, 0.1132], ["Ga", 0.8333, 0.6667, 0.1132], ["Ga", 0.8333, 0.1667, 0.1132], ["N", 0.1667, 0.6667, 0.1271], ["N", 0.3333, 1.0, 0.1271], ["N", 0.1667, 0.1667, 0.1271], ["N", 0.3333, 0.5, 0.1271], ["N", 0.5, 0.8333, 0.1271], ["N", 0.5, 0.3333, 0.1271], ["N", 0.6667, 0.6667, 0.1271], ["N", 0.8333, 1.0, 0.1271], ["N", 0.6667, 0.1667, 0.1271], ["N", 0.8333, 0.5, 0.1271], ["N", 0.0, 0.8333, 0.1271], ["N", 1.0, 0.3333, 0.1271], ["Ga", 0.1667, 0.6667, 0.1697], ["Ga", 0.3333, 1.0, 0.1697], ["Ga", 0.1667, 0.1667, 0.1697], ["Ga", 0.3333, 0.5, 0.1697], ["Ga", 0.5, 0.8333, 0.1697], ["Ga", 0.5, 0.3333, 0.1697], ["Ga", 0.6667, 0.6667, 0.1697], ["Ga", 0.8333, 1.0, 0.1697], ["Ga", 0.6667, 0.1667, 0.1697], ["Ga", 0.8333, 0.5, 0.1697], ["Ga", 0.0, 0.8333, 0.1697], ["Ga", 1.0, 0.3333, 0.1697], ["N", 0.0, 0.5, 0.1837], ["N", 0.1667, 0.8333, 0.1837], ["N", 0.0, 0.0, 0.1837], ["N", 0.1667, 0.3333, 0.1837], ["N", 0.3333, 0.6667, 0.1837], ["N", 0.3333, 0.1667, 0.1837], ["N", 0.5, 0.5, 0.1837], ["N", 0.6667, 0.8333, 0.1837], ["N", 0.5, 0.0, 0.1837], ["N", 0.6667, 0.3333, 0.1837], ["N", 0.8333, 0.6667, 0.1837], ["N", 0.8333, 0.1667, 0.1837], ["Ga", 0.0, 0.5, 0.2263], ["Ga", 0.1667, 0.8333, 0.2263], ["Ga", 0.0, 0.0, 0.2263], ["Ga", 0.1667, 0.3333, 0.2263], ["Ga", 0.3333, 0.6667, 0.2263], ["Ga", 0.3333, 0.1667, 0.2263], ["Ga", 0.5, 0.5, 0.2263], ["Ga", 0.6667, 0.8333, 0.2263], ["Ga", 0.5, 0.0, 0.2263], ["Ga", 0.6667, 0.3333, 0.2263], ["Ga", 0.8333, 0.6667, 0.2263], ["Ga", 0.8333, 0.1667, 0.2263], ["N", 0.1667, 0.6667, 0.2402], ["N", 0.3333, 1.0, 0.2402], ["N", 0.1667, 0.1667, 0.2402], ["N", 0.3333, 0.5, 0.2402], ["N", 0.5, 0.8333, 0.2402], ["N", 0.5, 0.3333, 0.2402], ["N", 0.6667, 0.6667, 0.2402], ["N", 0.8333, 1.0, 0.2402], ["N", 0.6667, 0.1667, 0.2402], ["N", 0.8333, 0.5, 0.2402], ["N", 0.0, 0.8333, 0.2402], ["N", 1.0, 0.3333, 0.2402], ["H", 0.3333, 1.0, 0.2625], ["H", 0.1667, 0.1667, 0.2625], ["H", 0.3333, 0.5, 0.2625], ["H", 0.5, 0.8333, 0.2625], ["H", 0.6667, 0.6667, 0.2625], ["H", 0.6667, 0.1667, 0.2625], ["H", 0.8333, 0.5, 0.2625], ["H", 0.0, 0.8333, 0.2625], ["H", 1.0, 0.3333, 0.2625], ["Al", 0.0127, 0.7727, 0.7886], ["O", 0.5171, 0.8107, 0.8021], ["Al", 0.9109, 0.6299, 0.8871], ["O", 0.5521, 0.6188, 0.9135], ["Al", 0.7309, 0.181, 0.8271], ["O", 0.3135, 0.1402, 0.9593], ["O", 0.628, 0.9355, 0.9072], ["N", 0.8323, 0.6623, 0.6561], ["O", 0.9032, 0.9521, 0.8717], ["O", 0.1028, 0.1225, 0.7559], ["O", 0.6258, 0.9713, 0.6912], ["Al", 0.2964, 0.407, 0.8108], ["O", 0.3142, 0.8929, 0.7107], ["Al", 0.5401, 0.8048, 0.6703], ["O", 0.8196, 0.1844, 0.8608], ["O", 0.9986, 0.5126, 0.6498], ["O", 0.3966, 0.0185, 0.8912], ["Sc", 0.5084, 0.925, 0.8713], ["Al", 0.9378, 0.1198, 0.8595], ["O", 0.793, 0.2285, 0.9283], ["O", 0.8445, 0.7238, 0.9074], ["Al", 0.8173, 0.4454, 0.7759], ["N", 0.0653, 0.6591, 0.8125], ["O", 0.3027, 0.3056, 0.9162], ["Sc", 0.1366, 0.6114, 0.9366], ["O", 0.1853, 0.0918, 0.857], ["Al", 0.0599, 0.948, 0.8787], ["O", 0.8105, 0.5176, 0.8581], ["O", 0.0592, 0.7857, 0.8702], ["O", 0.5616, 0.8934, 0.7454], ["O", 0.8508, 0.205, 0.651], ["O", 0.2172, 0.532, 0.9055], ["O", 0.4209, 0.0383, 0.7653], ["N", 0.9756, 0.4603, 0.7573], ["O", 0.6409, 0.6308, 0.8547], ["O", 0.0726, 0.193, 0.7059], ["O", 0.8485, 0.8994, 0.7001], ["O", 0.0183, 0.172, 0.8248], ["O", 0.3684, 0.2522, 0.7395], ["Al", 0.9874, 0.0256, 0.7253], ["O", 0.7199, 0.7633, 0.7985], ["N", 0.8438, 0.3551, 0.8092], ["O", 0.5016, 0.0213, 0.6502], ["Sc", 0.3322, 0.006, 0.9323], ["Sc", 0.6891, 0.7797, 0.8872], ["O", 0.1169, 0.8584, 0.7571], ["O", 0.054, 0.9349, 0.8042], ["O", 0.057, 0.2387, 0.8857], ["O", 0.2787, 0.2326, 0.8051], ["Sc", 0.3545, 0.5003, 0.9349], ["O", 0.2779, 0.4477, 0.8488], ["O", 0.023, 0.662, 0.7049], ["Al", 0.9994, 0.6615, 0.6659], ["O", 0.5235, 0.5019, 0.6508], ["O", 0.855, 0.3433, 0.697], ["O", 0.6009, 0.454, 0.7029], ["O", 0.3401, 0.4544, 0.7028], ["Al", 0.5877, 0.7129, 0.8264], ["O", 0.821, 0.7033, 0.9639], ["Sc", 0.6454, 0.5599, 0.7811], ["Sc", 0.9885, 0.845, 0.9418], ["O", 0.695, 0.3963, 0.9584], ["Sc", 0.4067, 0.1189, 0.8525], ["Al", 0.1289, 0.5784, 0.7812], ["Al", 0.1745, 0.7773, 0.8423], ["Al", 0.1355, 0.8353, 0.7204], ["O", 0.5453, 0.1558, 0.712], ["O", 0.1343, 0.0018, 0.9142], ["O", 0.5999, 0.828, 0.8548], ["Al", 0.1851, 0.1749, 0.9425], ["Sc", 0.6804, 0.177, 0.6771], ["O", 0.6865, 0.8345, 0.6482], ["Sc", 0.9441, 0.3338, 0.8913], ["Sc", 0.3264, 0.975, 0.6701], ["O", 0.0255, 0.0246, 0.9609], ["N", 0.5484, 0.0713, 0.8362], ["O", 0.9906, 0.4718, 0.964], ["Sc", 0.2235, 0.3148, 0.7364], ["O", 0.5015, 0.5062, 0.9634], ["O", 0.2969, 0.7367, 0.8594], ["O", 0.9815, 0.9805, 0.6485], ["Al", 0.6589, 0.4859, 0.6657], ["Al", 0.9314, 0.503, 0.8333], ["O", 0.7783, 0.1019, 0.7985], ["O", 0.4737, 0.3238, 0.8632], ["Sc", 0.4229, 0.9292, 0.7999], ["Al", 0.266, 0.5112, 0.6757], ["Al", 0.5174, 0.5539, 0.7116], ["O", 0.5174, 0.5752, 0.7493], ["O", 0.8293, 0.9893, 0.7448], ["Al", 0.9861, 0.4852, 0.7182], ["O", 0.4643, 0.556, 0.806], ["N", 0.1954, 0.4416, 0.7827], ["Al", 0.2218, 0.5552, 0.8669], ["O", 0.1157, 0.475, 0.6969], ["N", 0.3656, 0.6793, 0.6565], ["Sc", 0.1353, 0.1251, 0.6725], ["O", 0.2841, 0.731, 0.7721], ["O", 0.1595, 0.8158, 0.9544], ["N", 0.9402, 0.5202, 0.9123], ["O", 0.7288, 0.0068, 0.9696], ["Al", 0.9847, 0.359, 0.6692], ["O", 0.1505, 0.8146, 0.6516], ["O", 0.6654, 0.3378, 0.6523], ["O", 0.3068, 0.634, 0.9594], ["Al", 0.1212, 0.0946, 0.8202], ["Al", 0.8332, 0.8335, 0.665], ["Sc", 0.712, 0.9226, 0.7803], ["Al", 0.5445, 0.3043, 0.7284], ["Al", 0.694, 0.8998, 0.7174], ["O", 0.1493, 0.3531, 0.6529], ["Al", 0.6289, 0.4692, 0.8477], ["O", 0.186, 0.3215, 0.9605], ["O", 0.6629, 0.3867, 0.756], ["Sc", 0.2717, 0.2958, 0.8753], ["Sc", 0.4131, 0.6553, 0.7721], ["Sc", 0.2542, 0.0825, 0.7682], ["Sc", 0.9653, 0.2801, 0.788], ["Al", 0.8383, 0.3975, 0.9415], ["O", 0.5812, 0.7263, 0.7004], ["O", 0.0414, 0.4809, 0.8585], ["O", 0.1158, 0.9742, 0.7043], ["O", 0.3044, 0.135, 0.6532], ["Al", 0.4728, 0.9874, 0.7322], ["O", 0.8548, 0.6264, 0.7773], ["O", 0.5022, 0.0222, 0.9544], ["O", 0.2816, 0.9398, 0.826], ["Al", 0.6656, 0.0473, 0.9371], ["O", 0.6321, 0.4348, 0.8115], ["Sc", 0.6662, 0.5634, 0.9385]]}, "structure_after_r2scan": {"lattice_angstrom": [[9.567, 5.524, 0.0], [-9.567, 5.524, 0.0], [0.0, 0.0, 45.906]], "sites_fractional": [["Ga", 0.9994, 0.5022, 0.609], ["Ga", 0.1642, 0.8303, 0.6105], ["Ga", 0.9974, 0.9978, 0.6085], ["Ga", 0.166, 0.3391, 0.6113], ["Ga", 0.3378, 0.6692, 0.6157], ["Ga", 0.332, 0.1667, 0.6124], ["Ga", 0.5009, 0.5011, 0.612], ["Ga", 0.6678, 0.8331, 0.6085], ["Ga", 0.4995, 0.003, 0.6105], ["Ga", 0.6648, 0.3314, 0.6117], ["Ga", 0.8297, 0.6638, 0.6125], ["Ga", 0.8351, 0.1696, 0.611], ["N", 0.171, 0.6674, 0.5976], ["N", 0.3295, 0.9994, 0.5975], ["N", 0.1658, 0.1698, 0.5983], ["N", 0.3344, 0.502, 0.5981], ["N", 0.4999, 0.8354, 0.5978], ["N", 0.4973, 0.3302, 0.5977], ["N", 0.6677, 0.666, 0.5963], ["N", 0.8333, 0.0035, 0.5963], ["N", 0.6676, 0.1678, 0.5972], ["N", 0.8303, 0.4995, 0.597], ["N", 0.9975, 0.8297, 0.5969], ["N", 0.0003, 0.3357, 0.5965], ["Ga", 0.1686, 0.667, 0.5551], ["Ga", 0.3327, 0.0001, 0.5548], ["Ga", 0.1675, 0.1681, 0.555], ["Ga", 0.334, 0.5011, 0.5556], ["Ga", 0.4988, 0.8329, 0.5551], ["Ga", 0.4996, 0.333, 0.5552], ["Ga", 0.667, 0.6658, 0.5544], ["Ga", 0.833, 0.0009, 0.5541], ["Ga", 0.667, 0.1672, 0.5548], ["Ga", 0.8324, 0.5001, 0.5547], ["Ga", 0.9992, 0.8317, 0.5545], ["Ga", 0.0002, 0.3335, 0.5544], ["N", 0.0, 0.5, 0.5407], ["N", 0.1667, 0.8333, 0.5407], ["N", 0.0, 0.0, 0.5407], ["N", 0.1667, 0.3333, 0.5407], ["N", 0.3333, 0.6667, 0.5407], ["N", 0.3333, 0.1667, 0.5407], ["N", 0.5, 0.5, 0.5407], ["N", 0.6667, 0.8333, 0.5407], ["N", 0.5, 0.0, 0.5407], ["N", 0.6667, 0.3333, 0.5407], ["N", 0.8333, 0.6667, 0.5407], ["N", 0.8333, 0.1667, 0.5407], ["Ga", 0.0, 0.5, 0.498], ["Ga", 0.1667, 0.8333, 0.498], ["Ga", 0.0, 0.0, 0.498], ["Ga", 0.1667, 0.3333, 0.498], ["Ga", 0.3333, 0.6667, 0.498], ["Ga", 0.3333, 0.1667, 0.498], ["Ga", 0.5, 0.5, 0.498], ["Ga", 0.6667, 0.8333, 0.498], ["Ga", 0.5, 0.0, 0.498], ["Ga", 0.6667, 0.3333, 0.498], ["Ga", 0.8333, 0.6667, 0.498], ["Ga", 0.8333, 0.1667, 0.498], ["N", 0.1667, 0.6667, 0.4841], ["N", 0.3333, 1.0, 0.4841], ["N", 0.1667, 0.1667, 0.4841], ["N", 0.3333, 0.5, 0.4841], ["N", 0.5, 0.8333, 0.4841], ["N", 0.5, 0.3333, 0.4841], ["N", 0.6667, 0.6667, 0.4841], ["N", 0.8333, 1.0, 0.4841], ["N", 0.6667, 0.1667, 0.4841], ["N", 0.8333, 0.5, 0.4841], ["N", 0.0, 0.8333, 0.4841], ["N", 1.0, 0.3333, 0.4841], ["Ga", 0.1667, 0.6667, 0.4415], ["Ga", 0.3333, 1.0, 0.4415], ["Ga", 0.1667, 0.1667, 0.4415], ["Ga", 0.3333, 0.5, 0.4415], ["Ga", 0.5, 0.8333, 0.4415], ["Ga", 0.5, 0.3333, 0.4415], ["Ga", 0.6667, 0.6667, 0.4415], ["Ga", 0.8333, 1.0, 0.4415], ["Ga", 0.6667, 0.1667, 0.4415], ["Ga", 0.8333, 0.5, 0.4415], ["Ga", 0.0, 0.8333, 0.4415], ["Ga", 1.0, 0.3333, 0.4415], ["N", 0.0, 0.5, 0.4275], ["N", 0.1667, 0.8333, 0.4275], ["N", 0.0, 0.0, 0.4275], ["N", 0.1667, 0.3333, 0.4275], ["N", 0.3333, 0.6667, 0.4275], ["N", 0.3333, 0.1667, 0.4275], ["N", 0.5, 0.5, 0.4275], ["N", 0.6667, 0.8333, 0.4275], ["N", 0.5, 0.0, 0.4275], ["N", 0.6667, 0.3333, 0.4275], ["N", 0.8333, 0.6667, 0.4275], ["N", 0.8333, 0.1667, 0.4275], ["Ga", 0.0, 0.5, 0.3849], ["Ga", 0.1667, 0.8333, 0.3849], ["Ga", 0.0, 0.0, 0.3849], ["Ga", 0.1667, 0.3333, 0.3849], ["Ga", 0.3333, 0.6667, 0.3849], ["Ga", 0.3333, 0.1667, 0.3849], ["Ga", 0.5, 0.5, 0.3849], ["Ga", 0.6667, 0.8333, 0.3849], ["Ga", 0.5, 0.0, 0.3849], ["Ga", 0.6667, 0.3333, 0.3849], ["Ga", 0.8333, 0.6667, 0.3849], ["Ga", 0.8333, 0.1667, 0.3849], ["N", 0.1667, 0.6667, 0.371], ["N", 0.3333, 1.0, 0.371], ["N", 0.1667, 0.1667, 0.371], ["N", 0.3333, 0.5, 0.371], ["N", 0.5, 0.8333, 0.371], ["N", 0.5, 0.3333, 0.371], ["N", 0.6667, 0.6667, 0.371], ["N", 0.8333, 1.0, 0.371], ["N", 0.6667, 0.1667, 0.371], ["N", 0.8333, 0.5, 0.371], ["N", 0.0, 0.8333, 0.371], ["N", 1.0, 0.3333, 0.371], ["H", 0.3333, 1.0, 0.3487], ["H", 0.1667, 0.1667, 0.3487], ["H", 0.3333, 0.5, 0.3487], ["H", 0.5, 0.8333, 0.3487], ["H", 0.6667, 0.6667, 0.3487], ["H", 0.6667, 0.1667, 0.3487], ["H", 0.8333, 0.5, 0.3487], ["H", 0.0, 0.8333, 0.3487], ["H", 1.0, 0.3333, 0.3487], ["Ga", 0.9968, 0.4925, 0.0032], ["Ga", 0.1677, 0.8288, 0.9983], ["Ga", 0.007, 0.0056, 0.0012], ["Ga", 0.1666, 0.3309, 0.9997], ["Ga", 0.3316, 0.6618, 0.9989], ["Ga", 0.334, 0.1654, 0.9993], ["Ga", 0.4975, 0.5013, 0.0025], ["Ga", 0.6743, 0.851, 0.0001], ["Ga", 0.5025, 0.0031, 0.9957], ["Ga", 0.6678, 0.342, 0.9984], ["Ga", 0.8306, 0.6707, 0.0028], ["Ga", 0.8249, 0.1492, 0.0], ["N", 0.1659, 0.6644, 0.0137], ["N", 0.3344, 0.9964, 0.0121], ["N", 0.1724, 0.1684, 0.015], ["N", 0.3296, 0.4986, 0.015], ["N", 0.4985, 0.8352, 0.0118], ["N", 0.5, 0.3322, 0.0137], ["N", 0.664, 0.6748, 0.0145], ["N", 0.8423, 0.9989, 0.0169], ["N", 0.6665, 0.1708, 0.0117], ["N", 0.8331, 0.5034, 0.0148], ["N", 0.006, 0.8355, 0.0134], ["N", 0.994, 0.3211, 0.0138], ["Ga", 0.1673, 0.6674, 0.0564], ["Ga", 0.3338, 0.9994, 0.0554], ["Ga", 0.1678, 0.1673, 0.0567], ["Ga", 0.3322, 0.4998, 0.0568], ["Ga", 0.4994, 0.8337, 0.0555], ["Ga", 0.4999, 0.3324, 0.0563], ["Ga", 0.666, 0.6685, 0.0568], ["Ga", 0.8347, 0.9998, 0.058], ["Ga", 0.6662, 0.1674, 0.0554], ["Ga", 0.8326, 0.4999, 0.057], ["Ga", 0.0019, 0.8344, 0.0564], ["Ga", 0.9993, 0.3302, 0.0564], ["N", 0.0, 0.5, 0.0705], ["N", 0.1667, 0.8333, 0.0705], ["N", 0.0, 0.0, 0.0705], ["N", 0.1667, 0.3333, 0.0705], ["N", 0.3333, 0.6667, 0.0705], ["N", 0.3333, 0.1667, 0.0705], ["N", 0.5, 0.5, 0.0705], ["N", 0.6667, 0.8333, 0.0705], ["N", 0.5, 0.0, 0.0705], ["N", 0.6667, 0.3333, 0.0705], ["N", 0.8333, 0.6667, 0.0705], ["N", 0.8333, 0.1667, 0.0705], ["Ga", 0.0, 0.5, 0.1132], ["Ga", 0.1667, 0.8333, 0.1132], ["Ga", 0.0, 0.0, 0.1132], ["Ga", 0.1667, 0.3333, 0.1132], ["Ga", 0.3333, 0.6667, 0.1132], ["Ga", 0.3333, 0.1667, 0.1132], ["Ga", 0.5, 0.5, 0.1132], ["Ga", 0.6667, 0.8333, 0.1132], ["Ga", 0.5, 0.0, 0.1132], ["Ga", 0.6667, 0.3333, 0.1132], ["Ga", 0.8333, 0.6667, 0.1132], ["Ga", 0.8333, 0.1667, 0.1132], ["N", 0.1667, 0.6667, 0.1271], ["N", 0.3333, 1.0, 0.1271], ["N", 0.1667, 0.1667, 0.1271], ["N", 0.3333, 0.5, 0.1271], ["N", 0.5, 0.8333, 0.1271], ["N", 0.5, 0.3333, 0.1271], ["N", 0.6667, 0.6667, 0.1271], ["N", 0.8333, 1.0, 0.1271], ["N", 0.6667, 0.1667, 0.1271], ["N", 0.8333, 0.5, 0.1271], ["N", 0.0, 0.8333, 0.1271], ["N", 1.0, 0.3333, 0.1271], ["Ga", 0.1667, 0.6667, 0.1697], ["Ga", 0.3333, 1.0, 0.1697], ["Ga", 0.1667, 0.1667, 0.1697], ["Ga", 0.3333, 0.5, 0.1697], ["Ga", 0.5, 0.8333, 0.1697], ["Ga", 0.5, 0.3333, 0.1697], ["Ga", 0.6667, 0.6667, 0.1697], ["Ga", 0.8333, 1.0, 0.1697], ["Ga", 0.6667, 0.1667, 0.1697], ["Ga", 0.8333, 0.5, 0.1697], ["Ga", 0.0, 0.8333, 0.1697], ["Ga", 1.0, 0.3333, 0.1697], ["N", 0.0, 0.5, 0.1837], ["N", 0.1667, 0.8333, 0.1837], ["N", 0.0, 0.0, 0.1837], ["N", 0.1667, 0.3333, 0.1837], ["N", 0.3333, 0.6667, 0.1837], ["N", 0.3333, 0.1667, 0.1837], ["N", 0.5, 0.5, 0.1837], ["N", 0.6667, 0.8333, 0.1837], ["N", 0.5, 0.0, 0.1837], ["N", 0.6667, 0.3333, 0.1837], ["N", 0.8333, 0.6667, 0.1837], ["N", 0.8333, 0.1667, 0.1837], ["Ga", 0.0, 0.5, 0.2263], ["Ga", 0.1667, 0.8333, 0.2263], ["Ga", 0.0, 0.0, 0.2263], ["Ga", 0.1667, 0.3333, 0.2263], ["Ga", 0.3333, 0.6667, 0.2263], ["Ga", 0.3333, 0.1667, 0.2263], ["Ga", 0.5, 0.5, 0.2263], ["Ga", 0.6667, 0.8333, 0.2263], ["Ga", 0.5, 0.0, 0.2263], ["Ga", 0.6667, 0.3333, 0.2263], ["Ga", 0.8333, 0.6667, 0.2263], ["Ga", 0.8333, 0.1667, 0.2263], ["N", 0.1667, 0.6667, 0.2402], ["N", 0.3333, 1.0, 0.2402], ["N", 0.1667, 0.1667, 0.2402], ["N", 0.3333, 0.5, 0.2402], ["N", 0.5, 0.8333, 0.2402], ["N", 0.5, 0.3333, 0.2402], ["N", 0.6667, 0.6667, 0.2402], ["N", 0.8333, 1.0, 0.2402], ["N", 0.6667, 0.1667, 0.2402], ["N", 0.8333, 0.5, 0.2402], ["N", 0.0, 0.8333, 0.2402], ["N", 1.0, 0.3333, 0.2402], ["H", 0.3333, 1.0, 0.2625], ["H", 0.1667, 0.1667, 0.2625], ["H", 0.3333, 0.5, 0.2625], ["H", 0.5, 0.8333, 0.2625], ["H", 0.6667, 0.6667, 0.2625], ["H", 0.6667, 0.1667, 0.2625], ["H", 0.8333, 0.5, 0.2625], ["H", 0.0, 0.8333, 0.2625], ["H", 1.0, 0.3333, 0.2625], ["Al", 0.0046, 0.7655, 0.7885], ["O", 0.5131, 0.8021, 0.8017], ["Al", 0.9071, 0.6254, 0.8869], ["O", 0.5496, 0.6142, 0.9134], ["Al", 0.7264, 0.174, 0.8267], ["O", 0.3105, 0.1379, 0.9592], ["O", 0.6243, 0.9314, 0.9073], ["N", 0.8335, 0.6611, 0.6561], ["O", 0.8996, 0.9474, 0.8719], ["O", 0.1008, 0.1185, 0.756], ["O", 0.6236, 0.9644, 0.6899], ["Al", 0.2898, 0.3977, 0.8116], ["O", 0.3086, 0.8869, 0.7112], ["Al", 0.5378, 0.7938, 0.6708], ["O", 0.813, 0.177, 0.8608], ["O", 0.9972, 0.5108, 0.6496], ["O", 0.3933, 0.0145, 0.8909], ["Sc", 0.5054, 0.9208, 0.8712], ["Al", 0.9325, 0.1143, 0.8597], ["O", 0.7876, 0.2254, 0.9281], ["O", 0.8415, 0.7197, 0.9073], ["Al", 0.8145, 0.4383, 0.7755], ["N", 0.0593, 0.6529, 0.8123], ["O", 0.2981, 0.3016, 0.9162], ["Sc", 0.1333, 0.6068, 0.9364], ["O", 0.1801, 0.0852, 0.857], ["Al", 0.0555, 0.9424, 0.8785], ["O", 0.805, 0.5093, 0.8585], ["O", 0.055, 0.781, 0.8701], ["O", 0.5603, 0.894, 0.7449], ["O", 0.8475, 0.2026, 0.6507], ["O", 0.2159, 0.5314, 0.9056], ["O", 0.4142, 0.0299, 0.7653], ["N", 0.9733, 0.4537, 0.7572], ["O", 0.6388, 0.626, 0.8543], ["O", 0.0706, 0.1919, 0.7065], ["O", 0.8476, 0.8978, 0.7002], ["O", 0.0159, 0.168, 0.8253], ["O", 0.3655, 0.2432, 0.7397], ["Al", 0.9854, 0.024, 0.7254], ["O", 0.7125, 0.7526, 0.7974], ["N", 0.8409, 0.3482, 0.8089], ["O", 0.4944, 0.0273, 0.6503], ["Sc", 0.3291, 0.0041, 0.9317], ["Sc", 0.6858, 0.7746, 0.8866], ["O", 0.1104, 0.8544, 0.7571], ["O", 0.0435, 0.9262, 0.8044], ["O", 0.0501, 0.2333, 0.8861], ["O", 0.2732, 0.2241, 0.8055], ["Sc", 0.3527, 0.4976, 0.9347], ["O", 0.2711, 0.4417, 0.8493], ["O", 0.0201, 0.6589, 0.7049], ["Al", 0.0008, 0.6608, 0.6659], ["O", 0.5255, 0.4997, 0.6507], ["O", 0.851, 0.3396, 0.6969], ["O", 0.5975, 0.4476, 0.7032], ["O", 0.3353, 0.4448, 0.7022], ["Al", 0.5843, 0.7068, 0.826], ["O", 0.8186, 0.7012, 0.9639], ["Sc", 0.6381, 0.5476, 0.7811], ["Sc", 0.9857, 0.8405, 0.9413], ["O", 0.6931, 0.3942, 0.9586], ["Sc", 0.4025, 0.1138, 0.8515], ["Al", 0.1234, 0.5718, 0.7815], ["Al", 0.1694, 0.7731, 0.8418], ["Al", 0.1308, 0.8317, 0.7205], ["O", 0.5377, 0.1474, 0.7115], ["O", 0.1315, 0.9969, 0.914], ["O", 0.5961, 0.8225, 0.8545], ["Al", 0.1812, 0.1718, 0.9424], ["Sc", 0.6757, 0.171, 0.6768], ["O", 0.6847, 0.8269, 0.6484], ["Sc", 0.9359, 0.3269, 0.8909], ["Sc", 0.3219, 0.9813, 0.6717], ["O", 0.0239, 0.0208, 0.9608], ["N", 0.5431, 0.0636, 0.8358], ["O", 0.9873, 0.4654, 0.964], ["Sc", 0.2246, 0.3104, 0.7373], ["O", 0.4998, 0.5039, 0.9633], ["O", 0.2922, 0.7321, 0.8586], ["O", 0.9795, 0.9806, 0.6485], ["Al", 0.6595, 0.4835, 0.6661], ["Al", 0.9259, 0.4963, 0.8331], ["O", 0.7755, 0.0938, 0.7989], ["O", 0.4677, 0.3184, 0.863], ["Sc", 0.4165, 0.9187, 0.7997], ["Al", 0.2617, 0.5043, 0.6757], ["Al", 0.5115, 0.5452, 0.7118], ["O", 0.5001, 0.5539, 0.7497], ["O", 0.8278, 0.9906, 0.7447], ["Al", 0.9833, 0.4811, 0.7182], ["O", 0.4587, 0.5459, 0.8069], ["N", 0.1913, 0.4355, 0.7835], ["Al", 0.2166, 0.5511, 0.8669], ["O", 0.1122, 0.4718, 0.6964], ["N", 0.3651, 0.6709, 0.6563], ["Sc", 0.1317, 0.1304, 0.6722], ["O", 0.2799, 0.7231, 0.7725], ["O", 0.1563, 0.8121, 0.9546], ["N", 0.9365, 0.5185, 0.9128], ["O", 0.7275, 0.0061, 0.9694], ["Al", 0.9798, 0.3564, 0.6691], ["O", 0.1518, 0.8149, 0.6517], ["O", 0.6657, 0.3362, 0.6523], ["O", 0.3035, 0.6304, 0.9595], ["Al", 0.1144, 0.0865, 0.8203], ["Al", 0.8342, 0.832, 0.6653], ["Sc", 0.7069, 0.9153, 0.78], ["Al", 0.5411, 0.2973, 0.7283], ["Al", 0.6924, 0.8989, 0.7173], ["O", 0.1448, 0.3466, 0.6526], ["Al", 0.624, 0.4628, 0.8477], ["O", 0.1828, 0.318, 0.9606], ["O", 0.6588, 0.3764, 0.7561], ["Sc", 0.2661, 0.2893, 0.8752], ["Sc", 0.404, 0.6413, 0.7732], ["Sc", 0.2506, 0.0755, 0.7686], ["Sc", 0.9608, 0.2729, 0.7874], ["Al", 0.8355, 0.3946, 0.9415], ["O", 0.579, 0.72, 0.7018], ["O", 0.0359, 0.4764, 0.8589], ["O", 0.1175, 0.9738, 0.7036], ["O", 0.299, 0.1372, 0.6529], ["Al", 0.4661, 0.9811, 0.7324], ["O", 0.8488, 0.6185, 0.7766], ["O", 0.4986, 0.0185, 0.9543], ["O", 0.2762, 0.9352, 0.8253], ["Al", 0.6619, 0.0442, 0.9369], ["O", 0.6281, 0.4256, 0.8118], ["Sc", 0.6644, 0.5604, 0.9382]]}, "definitions": "The barrier for holes is the channel's valence edge less the insulator's, and that for electrons is the insulator's conduction edge less the channel's. By our own rule, the glass's valence edge passes over one filled level for every 20 anions, which in oxides usually puts it 0.2 to 0.7 eV under the highest, and with nitrogen can put it further. Its conduction edge passes over up to as many empty levels that are spread over fewer than ten atoms.", "run_times": ["r²SCAN and HSE06 on the channel's crystal (4 atoms): 11 s on 16 vCPUs (Intel Xeon).", "melt, quench and vibrations of the glass with PET-MAD, 6 runs (119 atoms): 2,508 to 2,598 s each on 4 vCPUs (AMD EPYC).", "r²SCAN relaxation of the glass in the DFT code, 6 runs (119 atoms): 114 to 399 s each on 16 vCPUs (AMD EPYC).", "levels of the glass in the DFT code, once with HSE06 and twice with dielectric-dependent PBE0, 6 runs (119 atoms): 229 to 362 s each on 16 vCPUs (AMD EPYC).", "melt and quench of the insulator on the channel with PET-MAD, 10 runs (298 atoms): 1,165 to 2,798 s each on 16 vCPUs (AMD EPYC).", "r²SCAN relaxation of the stack in the DFT code, 10 runs (388 atoms): 379 to 977 s each on 16 vCPUs (AMD EPYC, Intel Xeon)."]}